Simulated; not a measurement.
{"formula": "SrNb2O6", "space_group": "Pbam", "property": "Seebeck coefficient against doping and temperature", "of": {"carriers": "electrons"}, "method": {"name": "Boltzmann equation at a constant relaxation time, on r²SCAN's bands with spin–orbit coupling", "program": "The DFT code and BoltzTraP2 26.3.1", "known_error": "In our only tests with gaps over 1 eV in r²SCAN, on three oxides and TiCoSb, whose gaps reach 2.2 eV, it fell short of all 14 measured coefficients, typically by a third. Our checks add no k-points between the lines that a note describes, so a value can occasionally be off by several times what they show, above all where many bands cross near an edge, as in a supercell."}, "notes": ["Each mass is that of one parabolic band with as many electrons and the same conductivity or Seebeck coefficient.", "The values without an axis are for grains of all orientations side by side.", "While one sign of carrier conducts, the coefficient depends on how the relaxation time changes with energy, and not on its length. The second set of values has scattering in proportion to the density of states, which in doped crystals missed measurements by more, nearly always falling short, and sometimes had the wrong sign.", "The highest power factor is sought among the dopings of 10¹⁷ to 10²¹ per cm³ that give the coefficient the carriers' own sign, and leave the Fermi level within 0.5 eV of the gap.", "Doping only moves the Fermi level in the static crystal's bands, which is crude at 10²¹ per cm³. Phonon drag and polarons are left out, and whether the crystal can be so doped or so heated isn't calculated.", "The remaining notes are on the crystal's structure and ground state.", "In a wide-gap oxide of Ti, V, Nb, Ta, Mo or W, the gap in r²SCAN is typically 0 to 15% below the measured edge of absorption, by our tests."], "values": {"net_doping_per_cm3": [1e+18, 1e+19, 1e+20, 1e+21], "seebeck_coefficient_microvolt_per_K": {"300 K": [-503, -307, -133, -37], "600 K": [-599, -402, -213, -68], "900 K": [-656, -458, -265, -101]}, "seebeck_coefficient_with_scattering_by_density_of_states_microvolt_per_K": {"300 K": [-452, -257, -90, -4], "600 K": [-540, -342, -156, -14], "900 K": [-591, -393, -200, -34]}, "seebeck_coefficient_by_axis_microvolt_per_K": {"a": {"300 K": [-498, -302, -126, -23], "600 K": [-586, -388, -198, -49], "900 K": [-638, -440, -247, -88]}, "b": {"300 K": [-501, -305, -131, -31], "600 K": [-596, -399, -210, -62], "900 K": [-650, -453, -259, -93]}, "c": {"300 K": [-504, -309, -134, -39], "600 K": [-602, -405, -216, -72], "900 K": [-660, -462, -269, -104]}}, "conductivity_over_relaxation_time_1e18_per_ohm_m_s": {"300 K": [0.034, 0.34, 3.3, 26], "600 K": [0.032, 0.31, 3.1, 24], "900 K": [0.028, 0.28, 2.7, 21]}, "conductivity_over_relaxation_time_by_axis_1e18_per_ohm_m_s": {"a": {"300 K": [0.012, 0.12, 1.2, 6.8], "600 K": [0.011, 0.11, 1.0, 6.1], "900 K": [0.0087, 0.087, 0.83, 5.4]}, "b": {"300 K": [0.017, 0.17, 1.6, 12], "600 K": [0.015, 0.15, 1.5, 11], "900 K": [0.013, 0.13, 1.3, 9.4]}, "c": {"300 K": [0.073, 0.73, 7.1, 59], "600 K": [0.069, 0.68, 6.7, 54], "900 K": [0.062, 0.62, 6.0, 48]}}, "fermi_level_above_the_conduction_band_bottom_eV": {"300 K": [-0.08, -0.02, 0.06, 0.28], "600 K": [-0.23, -0.11, 0.03, 0.26], "900 K": [-0.4, -0.22, -0.03, 0.23]}, "conductivity_mass_in_electron_masses": {"300 K": [0.82, 0.82, 0.86, 1.1], "600 K": [0.89, 0.9, 0.92, 1.2], "900 K": [1.0, 1.0, 1.0, 1.3]}, "seebeck_mass_in_electron_masses": {"300 K": [1.1, 1.1, 1.1, 1.2], "600 K": [1.1, 1.1, 1.2, 1.2], "900 K": [1.2, 1.2, 1.2, 1.2]}, "highest_power_factor_over_relaxation_time_1e10_W_per_m_K2_s": {"300 K": 5.8, "600 K": 16, "900 K": 25}, "doping_at_that_power_factor_per_cm3": {"300 K": 1e+20, "600 K": 3e+20, "900 K": 4e+20}, "seebeck_coefficient_at_that_power_factor_microvolt_per_K": {"300 K": -128, "600 K": -140, "900 K": -157}, "gap_of_these_bands_eV": 3.12}, "structure": {"cell": {"a": 5.862, "b": 10.669, "c": 3.847}, "sites": [["Sr", "2a", 0, 0, 0], ["Nb", "4h", 0.0452, 0.3519, 0.5], ["O", "4g", 0.1023, 0.3606, 0], ["O", "4h", 0.1031, 0.8024, 0.5], ["O", "4h", 0.2102, 0.54, 0.5]], "relaxed_in": "r²SCAN", "starting_structure": "a guess, made by putting other elements into another crystal's structure, and relaxing or resizing it with learned potentials"}, "ground_state": {"method": "r²SCAN", "program": "dft", "energy_above_hull_meV_per_atom": 22, "magnetic_order": "none"}, "notes_on_the_results": {"notes": ["The bands have a gap of 3.12 eV, against a gap of 3.12 eV without spin–orbit coupling.", "Within 0.3 eV of their bottom, the conduction bands have minima at Γ (one valley).", "The sums count the calculated bands' states within 1.2 eV of the band edges, with BoltzTraP2's limit on the Fermi function's argument (fd._FD_XMAX) set to 60. For the second set, our script finds the mean squared velocity at each energy in bins of 0.005 meV, on up to eight randomly shifted k-meshes.", "BoltzTraP2 interpolated the bands from 783 k-points that symmetry leaves distinct, and misses further points near the edges by about 1 meV. The crystal's lattice planes lie up to 10.7 Å apart, so each k-point near a band edge was put on a line of 16 across the zone, at right angles to those planes. As a check, the sums were repeated with lines of half as many, and with a Fourier series that is smoother from one line to the next, each time with other random shifts. That changes the given tables of Seebeck coefficients and conductivities by 2% or less, with a coefficient's size taken as at least 86 μV/K and at most 500.", "The remaining notes are on the crystal's structure and ground state.", "The crystal lies 22 meV per atom above another structure of this formula, a measured one (COD 1530911) in space group P2_1/c."]}, "run_times": {"this_property": ["r²SCAN+SOC single point with band energies, 3 runs (18 atoms, 40 k-points): from 29 s (bands at 42 k-points) to 72 s (bands at 142 k-points) on 16 vCPUs (Intel Xeon), summing to 2.3 min.", "r²SCAN+SOC single point with band energies, 3 runs (18 atoms, 40 k-points): from 2.0 min (bands at 196 k-points) to 3.2 min (bands at 195 k-points) on 16 vCPUs (Intel Xeon), summing to 7.4 min.", "BoltzTraP2, band interpolation and Boltzmann transport, 3 runs (18 atoms, 17 bands): from 24 s (425 irreducible k-points) to 35 s (783 irreducible k-points) on 4 vCPUs (AMD EPYC), summing to 93 s.", "BoltzTraP2, band interpolation and search for valleys (18 atoms, 17 bands, 203 irreducible k-points): 2 s on 4 vCPUs (Intel Xeon).", "Together these used 2.7 vCPU-hours."]}}